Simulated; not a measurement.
{"material": "amorphous SiO₂/largely crystalline HfO₂ with an oxide layer of 50% Be and 50% La, at 3.6×10¹⁴ cations/cm²", "family": "thinner and thicker dipole layers between amorphous silica and largely crystalline hafnia", "design": {"dopant": "La", "codopant": "Be", "share": 50, "cations": 4}, "added_cations_1e14_per_cm2": {"Be": 1.81, "La": 1.81}, "method": "Learned potentials made this structure. NEP89 quenched the two films, and PET-MAD relaxed them, and then, with every mass set to 25 u, melted the middle of the stack at 5000 K, held it at 3200 K for 4.5 ps, cooled it to 1400 K in 9 ps and then to 100 K, and relaxed it. r²SCAN at 500 eV (PAW, Γ point, dipole correction) then relaxed it for up to 12 steps, towards 0.12 eV/Å. Atoms tagged 0 stayed where the potentials put them, and those tagged 2 moved as one body. The undoped stacks' and crystalline oxides' values were calculated beforehand in the DFT code, with the same PAW files. A threshold shift is the vacuum step of a blank, which is the same stack with a layer of HfO₂, less this stack's. The blank's layer has as many cations as this one. What HSE06 adds to the blank is taken from a blank with eight. No cell was tested for whether bonds still join the silica to the hafnia.", "check_against_measurements": "At this dose the method failed its check. With La, Al and Y, mean shifts from the blank were 0.165 V off, where predicting no shift gives 0.166, though the three came out in the measured order. From the stack with no layer, which wasn't the check's zero, they were 0.05 V off. The measured values were interpolated or scaled from other doses, and the other elements and quantities are unchecked at this one. No measured shift was compared for Be. Measured with La alone, in other stacks: −55 mV for each 10¹⁴/cm² (Suarez-Segovia et al., IEEE Electron Device Letters), and −0.35 V from a cap of unknown dose (Sato et al., VLSI Symposium 2008).", "limits": "There is no silicon channel, gate metal or fixed charge, and the layer was put at the interface by hand. The potentials have no explicit long-range electrostatics. PET-MAD's energies favour large dipoles more than r²SCAN's do, so it probably exaggerates differences between layers. The slab's free faces can set its gap. The melt's height is fixed by an assumed volume for each oxide, which the added thickness mostly repeats.", "note": "This is one small glass. Its step scatters from glass to glass by 0.6 to 1.2 V, depending on the layer, so only the mean of many is a prediction. A state's shares are as the DFT code divides it among the atoms, and another division would give other shares.", "zero_of_the_shifts": "The blank only adds HfO₂ to HfO₂, which should shift nothing, yet its vacuum step lies 0.21 ± 0.05 V from that of the stack with no layer, for an unknown cause. So the zero of these shifts is unsure by about that much, and those from the blank were mostly more negative than the measured ones.", "threshold_shift_of_all_cells_V": {"mean": -0.301, "standard_error": 0.077, "cells": 127, "mean_from_the_stack_with_no_layer": -0.089}, "r2SCAN": {"vacuum_step_hafnia_less_silica_eV": -0.29, "slab_gap_eV": 4.053, "highest_filled_state_shares": {"Si": 0.0, "O": 0.96, "Hf": 0.04, "Be": 0.0, "La": 0.0}, "lowest_empty_state_shares": {"Si": 0.01, "O": 0.3, "Hf": 0.4, "Be": 0.0, "La": 0.29}, "threshold_shift_V": -0.891, "largest_force_left_eV_per_angstrom": 0.32, "dopants": {"Be": {"effective_coordination_number": 3.54, "oxygen_bond_angstrom": 1.609, "share_of_its_oxygens_on_Si": 0.5, "share_of_its_oxygens_on_Hf": 0.5}, "La": {"effective_coordination_number": 4.46, "oxygen_bond_angstrom": 2.392, "share_of_its_oxygens_on_Si": 0.6, "share_of_its_oxygens_on_Hf": 0.7}}, "Si_O_Si_bridges": 42, "oxygens_on_one_Si": 12, "O_O_bonds": 0}, "structure_from_the_learned_potentials": {"cell_angstrom": [10.5, 10.5, 27.0], "elements": "Si O O O O O O O O O Si Si O Si O O O O O Si O O Si Si Si O O Si O O O O O Si Si Si Si O O O Si O Si O O Si O Si O O O O O O O Si Si O O Si O Si Si O O Si O O O O O Si Hf Hf O Hf Hf O O O Hf O Hf O O O O O O O O O O O Hf Hf O O O O O O O O O O O Hf O O O Hf O Hf Hf O Hf O O Hf O Hf Hf O O Hf O O Hf O O Hf Hf O Hf O O O Hf O Hf O O Hf O Be La Be La O O O O", "tags": "010010000000111110100001100110100011110101010110101010110010011000011110111212122212222222211122112221121221121212111212122211122111212111121221111111111", "positions_angstrom": [[1.001, 0.464, 6.09], [0.368, 8.895, 9.77], [0.733, 9.462, 5.463], [10.414, 1.648, 5.748], [6.677, 10.148, 12.769], [9.079, 9.995, 8.427], [3.467, 5.588, 7.302], [7.79, 6.24, 5.102], [2.524, 7.428, 5.477], [0.857, 7.606, 7.415], [3.625, 1.691, 6.553], [9.263, 5.832, 5.684], [8.578, 2.56, 12.863], [6.094, 9.548, 11.381], [8.906, 4.838, 11.597], [10.483, 1.844, 14.541], [6.52, 5.819, 11.38], [1.061, 4.887, 7.651], [6.367, 7.086, 17.665], [0.24, 6.236, 8.044], [2.949, 3.075, 7.04], [9.174, 3.035, 7.781], [0.988, 7.881, 5.812], [7.96, 5.731, 10.649], [8.949, 2.29, 14.432], [4.939, 6.402, 5.153], [7.831, 2.153, 5.724], [0.92, 1.599, 11.044], [0.288, 7.547, 12.033], [4.55, 7.909, 7.234], [4.839, 2.225, 9.749], [6.599, 3.22, 7.781], [0.977, 0.293, 7.696], [2.572, 4.368, 7.914], [9.078, 3.236, 11.49], [0.06, 10.254, 8.926], [10.294, 7.582, 10.524], [7.375, 9.348, 10.373], [10.41, 6.859, 5.092], [5.495, 8.128, 11.953], [3.802, 6.824, 6.269], [8.184, 2.659, 10.215], [9.294, 2.764, 6.158], [7.85, 4.951, 9.238], [5.089, 1.95, 5.886], [5.258, 6.797, 11.027], [2.361, 1.745, 10.33], [7.906, 3.385, 8.758], [0.202, 3.074, 11.252], [3.947, 0.714, 7.787], [3.818, 6.27, 11.321], [9.305, 6.053, 7.309], [10.443, 0.944, 9.963], [6.349, 5.993, 7.264], [8.695, 7.189, 10.464], [3.515, 2.869, 10.443], [7.565, 9.588, 8.757], [6.233, 4.165, 5.327], [2.983, 8.199, 14.043], [6.339, 5.727, 5.657], [6.504, 0.295, 8.532], [5.018, 0.724, 9.085], [1.745, 8.667, 14.968], [2.498, 0.951, 5.642], [7.126, 8.416, 7.738], [6.422, 2.822, 6.194], [9.533, 4.225, 5.432], [0.42, 6.312, 9.661], [5.56, 7.228, 9.506], [8.854, 3.593, 15.426], [4.926, 10.255, 10.437], [5.906, 7.376, 7.969], [1.858, 3.458, 17.762], [7.707, 7.067, 16.036], [8.508, 8.993, 15.986], [8.768, 7.056, 21.479], [5.131, 2.302, 17.705], [1.765, 8.31, 19.895], [2.281, 9.41, 16.28], [1.768, 0.336, 20.09], [3.517, 9.723, 20.379], [5.267, 8.311, 19.897], [6.188, 0.284, 14.666], [0.02, 5.906, 21.903], [3.517, 3.1, 21.85], [8.768, 5.584, 20.093], [0.017, 8.346, 21.852], [5.266, 3.06, 19.894], [7.013, 3.098, 21.849], [7.017, 8.349, 21.855], [3.519, 0.66, 21.903], [0.8, 9.829, 14.321], [1.1, 1.779, 16.874], [3.669, 5.255, 14.056], [3.518, 4.471, 20.379], [0.017, 9.721, 20.381], [2.354, 2.041, 14.47], [5.705, 8.772, 15.384], [0.018, 3.098, 21.848], [7.016, 0.659, 21.908], [1.768, 3.061, 19.894], [3.665, 9.674, 18.32], [1.274, 4.134, 15.942], [3.518, 5.909, 21.906], [3.277, 1.821, 18.028], [8.766, 8.311, 19.897], [5.269, 0.335, 20.089], [8.688, 3.703, 17.528], [6.996, 9.679, 18.262], [5.266, 5.585, 20.09], [0.956, 0.736, 12.343], [7.017, 9.721, 20.383], [0.438, 4.837, 13.488], [1.769, 7.056, 21.477], [5.281, 8.87, 17.47], [5.542, 0.639, 16.668], [5.19, 5.455, 17.199], [8.766, 0.334, 20.094], [6.736, 4.147, 18.053], [5.268, 1.806, 21.477], [4.777, 3.502, 16.148], [8.767, 1.807, 21.479], [5.267, 7.056, 21.479], [7.016, 5.91, 21.903], [4.02, 7.008, 16.546], [1.934, 0.143, 17.727], [6.119, 5.915, 15.372], [0.018, 0.659, 21.904], [1.768, 1.808, 21.477], [0.763, 7.374, 15.187], [8.931, 5.737, 16.794], [10.383, 5.549, 15.139], [7.016, 4.472, 20.379], [8.76, 6.787, 14.328], [0.018, 4.472, 20.378], [0.045, 10.004, 18.21], [8.378, 1.755, 17.443], [2.92, 4.122, 9.5], [8.703, 10.338, 17.495], [1.77, 5.586, 20.087], [4.454, 7.0, 14.605], [3.513, 8.35, 21.849], [8.766, 3.06, 19.895], [3.887, 3.188, 14.102], [3.571, 3.382, 11.979], [1.134, 2.546, 15.39], [9.407, 8.816, 13.571], [1.105, 0.897, 13.841], [1.85, 5.424, 11.934], [5.216, 1.768, 13.938], [3.602, 4.509, 18.221], [0.019, 4.128, 18.292], [8.023, 1.008, 14.87]]}, "structure_after_r2SCAN": {"cell_angstrom": [10.5, 10.5, 27.0], "elements": "Si O O O O O O O O O Si Si O Si O O O O O Si O O Si Si Si O O Si O O O O O Si Si Si Si O O O Si O Si O O Si O Si O O O O O O O Si Si O O Si O Si Si O O Si O O O O O Si Hf Hf O Hf Hf O O O Hf O Hf O O O O O O O O O O O Hf Hf O O O O O O O O O O O Hf O O O Hf O Hf Hf O Hf O O Hf O Hf Hf O O Hf O O Hf O O Hf Hf O Hf O O O Hf O Hf O O Hf O Be La Be La O O O O", "tags": "010010000000111110100001100110100011110101010110101010110010011000011110111212122212222222211122112221121221121212111212122211122111212111121221111111111", "positions_angstrom": [[1.001, 0.464, 6.09], [0.368, 8.799, 9.685], [0.733, 9.462, 5.463], [10.414, 1.648, 5.748], [6.824, 10.21, 12.694], [9.079, 9.995, 8.427], [3.467, 5.588, 7.302], [7.79, 6.24, 5.102], [2.524, 7.428, 5.477], [0.857, 7.606, 7.415], [3.625, 1.691, 6.553], [9.263, 5.832, 5.684], [8.364, 2.436, 12.785], [6.154, 9.625, 11.348], [8.839, 4.729, 11.58], [10.415, 1.856, 14.213], [6.534, 5.832, 11.375], [1.061, 4.887, 7.651], [6.068, 7.09, 17.429], [0.24, 6.236, 8.044], [2.949, 3.075, 7.04], [9.174, 3.035, 7.781], [0.988, 7.881, 5.812], [7.963, 5.688, 10.651], [8.853, 2.205, 14.325], [4.939, 6.402, 5.153], [7.831, 2.153, 5.724], [1.016, 1.607, 10.981], [0.27, 7.519, 11.998], [4.55, 7.909, 7.234], [4.829, 2.253, 9.721], [6.599, 3.22, 7.781], [0.977, 0.293, 7.696], [2.572, 4.368, 7.914], [9.002, 3.131, 11.469], [0.072, 10.205, 8.928], [10.292, 7.534, 10.5], [7.424, 9.347, 10.358], [10.41, 6.859, 5.092], [5.614, 8.21, 11.93], [3.802, 6.824, 6.269], [8.138, 2.587, 10.165], [9.294, 2.764, 6.158], [7.844, 4.942, 9.226], [5.089, 1.95, 5.886], [5.308, 6.85, 11.082], [2.253, 1.932, 9.989], [7.906, 3.385, 8.758], [0.118, 2.955, 11.282], [3.947, 0.714, 7.787], [3.951, 6.39, 11.746], [9.305, 6.053, 7.309], [10.471, 0.758, 10.109], [6.349, 5.993, 7.264], [8.687, 7.148, 10.46], [3.484, 2.918, 10.357], [7.565, 9.588, 8.757], [6.233, 4.165, 5.327], [2.652, 8.068, 13.801], [6.339, 5.727, 5.657], [6.504, 0.295, 8.532], [5.023, 0.752, 9.074], [1.439, 8.663, 14.685], [2.498, 0.951, 5.642], [7.126, 8.416, 7.738], [6.422, 2.822, 6.194], [9.533, 4.225, 5.432], [0.404, 6.256, 9.656], [5.469, 7.2, 9.505], [8.738, 3.483, 15.323], [4.954, 10.3, 10.439], [5.906, 7.376, 7.969], [1.583, 3.475, 17.518], [7.385, 7.054, 15.84], [8.111, 8.998, 15.713], [8.442, 7.111, 21.184], [4.992, 2.183, 17.519], [1.439, 8.366, 19.6], [1.963, 9.502, 15.947], [1.442, 0.391, 19.794], [3.191, 9.778, 20.083], [4.941, 8.366, 19.602], [6.093, 0.194, 14.576], [-0.305, 5.962, 21.607], [3.191, 3.155, 21.555], [8.442, 5.639, 19.798], [-0.308, 8.401, 21.556], [4.94, 3.115, 19.598], [6.688, 3.154, 21.554], [6.691, 8.404, 21.559], [3.193, 0.715, 21.608], [0.544, 9.813, 13.929], [0.73, 1.828, 16.656], [3.379, 5.129, 14.048], [3.192, 4.526, 20.083], [-0.308, 9.776, 20.086], [2.288, 2.032, 14.519], [5.445, 8.722, 15.064], [-0.308, 3.153, 21.552], [6.691, 0.714, 21.613], [1.442, 3.116, 19.598], [3.322, 9.688, 18.038], [1.035, 4.165, 15.719], [3.192, 5.964, 21.61], [3.046, 1.842, 17.714], [8.441, 8.366, 19.602], [4.944, 0.39, 19.794], [8.338, 3.724, 17.382], [6.712, 9.658, 17.965], [4.94, 5.64, 19.795], [1.565, 0.904, 12.247], [6.691, 9.776, 20.088], [0.23, 4.91, 13.351], [1.443, 7.111, 21.182], [4.915, 8.843, 17.185], [5.205, 0.478, 16.427], [4.883, 5.449, 16.97], [8.441, 0.39, 19.799], [6.446, 4.319, 17.882], [4.942, 1.861, 21.182], [4.698, 3.422, 15.991], [8.441, 1.862, 21.183], [4.941, 7.111, 21.184], [6.69, 5.965, 21.608], [3.78, 7.077, 16.285], [1.608, 0.179, 17.446], [5.837, 5.885, 15.133], [-0.308, 0.714, 21.609], [1.443, 1.863, 21.181], [0.416, 7.432, 15.022], [8.599, 5.708, 16.587], [10.119, 5.557, 15.013], [6.69, 4.527, 20.083], [8.475, 6.712, 14.14], [-0.307, 4.527, 20.082], [-0.362, 10.151, 17.868], [7.44, 1.864, 17.373], [3.017, 4.263, 9.485], [8.28, 10.507, 17.127], [1.444, 5.641, 19.792], [4.207, 6.951, 14.308], [3.188, 8.405, 21.553], [8.441, 3.116, 19.6], [3.813, 3.093, 14.041], [3.488, 3.348, 11.908], [0.957, 2.58, 15.191], [9.091, 8.714, 13.376], [1.074, 0.856, 13.66], [1.837, 5.441, 12.017], [5.133, 1.637, 13.786], [3.257, 4.602, 17.929], [-0.289, 4.148, 18.015], [8.012, 0.925, 14.964]]}, "run_times": ["melt and quench of 2 cells with the learned potential PET-MAD, 64 runs (153 atoms): 1,815 to 4,744 s each on 4 vCPUs (AMD EPYC, Intel Xeon).", "r²SCAN relaxation, 127 runs (153 atoms): 96 to 649 s each on 16 vCPUs (AMD EPYC, Intel Xeon).", "HSE06 single point, 4 runs (153 atoms): 370 to 755 s each on 16 vCPUs (AMD EPYC, Intel Xeon)."]}